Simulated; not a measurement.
{"formula": "Pd8Zn2Se", "space_group": "Immm", "property": "plasma frequency and Fermi velocity", "method": {"name": "r²SCAN", "program": "The DFT code and BoltzTraP2 26.3.1", "known_error": "In our tests on 28 metals, its plasma frequencies missed the measured ones by 13% in the median and were mostly too high, most of all in the magnets Fe and FeSn, at 1.7 and 2.6 times the measured."}, "notes": ["BoltzTraP2 interpolated the bands from 1513 irreducible k-points. The sums over the Fermi surface are at 300 K, without spin–orbit coupling. The plasma frequency is Drude's, unscreened. All electrons are taken to have one mean free path λ, which isn't calculated. Correlations that make electrons heavier are left out."], "structure": {"cell": {"a": 4.444, "b": 5.654, "c": 13.371}, "sites": [["Pd", "4g", 0, 0.2594, 0], ["Pd", "4i", 0, 0, 0.1835], ["Pd", "8l", 0, 0.2395, 0.356], ["Zn", "4j", 0.5, 0, 0.3165], ["Se", "2b", 0, 0.5, 0.5]], "relaxed_in": "r²SCAN", "starting_structure": "a calculated one from the Alexandria database"}, "values": {"plasma_frequency_eV": 3.72, "rms_fermi_velocity_1e5_m_per_s": 4.71, "resistivity_times_mean_free_path_1e-16_ohm_m2": 17.6, "lowest_plasma_frequency_eV": 3.49, "highest_plasma_frequency_eV": 4.02, "resistivity_times_mean_free_path_along_best_axis_1e-16_ohm_m2": 16.1, "resistivity_times_mean_free_path_along_worst_axis_1e-16_ohm_m2": 20.3}, "ground_state": {"method": "r²SCAN", "program": "dft", "energy_above_hull_meV_per_atom": 55, "magnetic_order": "none"}, "notes_on_the_results": {"notes": ["The plasma frequency is 4.02 eV along c, 3.63 along a and 3.49 along b, with a root mean square of 3.72. On their own k-mesh, these sums have 0.36 states per eV and atom at the Fermi level.", "The resistivity times λ is 16.1 × 10⁻¹⁶ Ω m² along c, 16.9 along a and 20.3 along b, with a harmonic mean of 17.6.", "The remaining notes are on the crystal's structure and ground state.", "Another structure of this formula, one from OQMD in space group P4/mmm, lies 30 meV per atom below the crystal."]}, "run_times": {"this_property": ["r²SCAN single point with band energies, 8 runs (11 atoms, 243 k-points): from 5 s (bands at 93 k-points) to 38 s (bands at 320 k-points) on 16 vCPUs, summing to 3.6 min.", "BoltzTraP2, band interpolation and Boltzmann transport, 4 runs (11 atoms, 7 bands): from 4 s (93 irreducible k-points) to 14 s (1,513 irreducible k-points) on 4 vCPUs (AMD EPYC), summing to 27 s.", "Together these used 59 vCPU-minutes."]}}